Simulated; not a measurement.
{"formula": "AcHF4", "space_group": "Cmcm", "property": "effective masses", "method": {"name": "r²SCAN without spin–orbit coupling or phonons, as the bare bands' conductivity masses, averaged over each edge's carriers at 300 K", "program": "The DFT code and BoltzTraP2 26.3.1"}, "notes": ["A carrier's mass is the harmonic mean over directions.", "The distance to the next band is the least at one k-point, among the states within 0.1 eV of the edge.", "Spin–orbit coupling on its heavy atoms can change the masses markedly.", "Coordinates of k are in the reciprocal axes of the conventional cell.", "The remaining notes are on the crystal's structure and ground state.", "The gap of a halide in r²SCAN is typically 25 to 35% too narrow, by our tests.", "With spin–orbit coupling a gap in r²SCAN is usually too narrow, so it needn't be nearer the real one than the gap without."], "caution": "Some of these results are doubtful; see the notes after them.", "structure": {"cell": {"a": 4.053, "b": 12.926, "c": 7.344}, "sites": [["Ac", "4c", 0, 0.2283, 0.25], ["H", "4c", 0, 0.9558, 0.25], ["F", "4c", 0, 0.0363, 0.25], ["F", "4c", 0, 0.8588, 0.25], ["F", "8f", 0, 0.3184, 0.5532]], "relaxed_in": "r²SCAN", "starting_structure": "a calculated one from the Alexandria database"}, "values": {"electron_mass_mₑ": 0.59, "electron_masses_by_direction_mₑ": {"along b": 0.54, "along c": 0.61, "along a": 0.62}, "electron_density_of_states_mass_mₑ": 0.58, "effective_density_of_conduction_states_at_300_K_per_cm3": 1.1e+19, "conduction_bottom_at": "Γ", "distance_to_the_next_conduction_band_eV": 1.37, "hole_mass_mₑ": 6.1, "hole_masses_by_direction_mₑ": {"along c": 4.2, "along a": 4.5, "along b": 26}, "hole_density_of_states_mass_mₑ": 9.4, "effective_density_of_valence_states_at_300_K_per_cm3": 7.2e+20, "valence_top_at": "Γ", "distance_to_the_next_valence_band_eV": 0.0}, "ground_state": {"method": "r²SCAN", "program": "dft", "energy_above_hull_meV_per_atom": 67, "magnetic_order": "none"}, "notes_on_the_results": {"notes": ["With spin–orbit coupling the valence top is at the zone-boundary point k = (0, 1, 0), so the holes' masses may differ from these.", "The remaining notes are on the crystal's structure and ground state.", "The crystal's relaxation began in space group P2_1/m with 12 atoms in the primitive cell, and ended within 0.03 Å of the higher symmetry of space group Cmcm."], "on_the_method": {"known_error": "We have no test on bands as narrow as its holes', whose masses depend strongly on the functional, and whose real carriers often hop as small polarons, while in our tests the electrons' masses of 12 semiconductors were 8% off HSE06's."}}, "run_times": {"this_property": ["r²SCAN single point with band energies, 5 runs (12 atoms, 60 k-points): from 4 s (bands at 90 k-points) to 26 s (bands at 320 k-points) on 16 vCPUs, summing to 80 s.", "BoltzTraP2, band interpolation and Boltzmann transport (12 atoms, 8 bands, 609 irreducible k-points): 9 s on 4 vCPUs (Intel Xeon).", "Together these used 22 vCPU-minutes."]}}